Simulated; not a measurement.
{"material": "amorphous Sb₂₄Ga₈Te₆₈", "family": "chalcogenide glasses", "design": {"Ge": 0, "As": 0, "Sb": 24, "Si": 0, "Ga": 8, "chalcogens": {"Te": 100}}, "nominal_atomic_percent": {"Sb": 24, "Ga": 8, "Te": 68.0}, "method": "One small cell of this glass, which a learned potential quenched from the melt. r²SCAN-D3 in the DFT code relaxed the atoms without spin, in a cell whose volume the potential had set, and HSE06 was run on the result. A gap lies between a cell's highest filled and lowest empty levels at Γ. The gap without tail states leaves about four orbitals per hundred atoms out of each band. The formation energy is from the elements' crystals, with no correction. The quench is many orders of magnitude faster than any real melt's, and the glass has no hydrogen or pores, so a deposited film may be denser or lighter. This composition may crystallise or unmix when it is really melted. In tests r²SCAN-D3 lowered the potential's resting cells by 20 to 75 meV/atom, so the potential's structures are approximate. No glass with Sb and without Ge was compared with measurements. In such selenides this potential has given Sb four Se at 2.72 Å, where measured Ge–Ga–Sb–Se glasses have three at 2.58 Å, so this network may be its artefact.", "check_against_measurements": "None of these values has been checked against measurements.", "atoms_in_the_cell": {"Ga": 6, "Sb": 20, "Te": 55}, "shows_crystalline_order": false, "formation_energy_ev_per_atom": -0.037, "r2scan_gap_ev": 0.246, "r2scan_gap_without_tail_states_ev": 0.946, "hse06_gap_ev": 0.385, "hse06_gap_without_tail_states_ev": 1.208, "relaxation": {"converged": true, "steps": 24, "energy_change_ev": -2.683, "largest_force_left_ev_per_angstrom": 0.049}, "structure_from_the_learned_potential": {"cubic_cell_side_angstrom": 14.086, "positions_angstrom": {"Ga": [[9.557, 4.116, 0.085], [7.42, 4.132, 3.507], [6.112, 1.721, 6.153], [10.965, 11.559, 10.321], [12.151, 7.052, 13.785], [13.045, 8.038, 8.884]], "Sb": [[10.696, 2.085, 6.122], [12.431, 1.304, 10.219], [6.078, 7.656, 5.357], [12.464, 1.38, 2.805], [11.619, 10.964, 0.029], [5.068, 11.96, 6.388], [4.691, 12.293, 10.757], [7.564, 1.101, 12.2], [1.225, 13.654, 0.228], [3.082, 0.36, 3.836], [2.46, 7.857, 10.348], [10.874, 9.852, 6.754], [7.401, 11.054, 13.738], [6.903, 5.292, 10.646], [13.858, 7.497, 2.772], [8.771, 12.079, 3.841], [7.659, 9.369, 9.472], [3.205, 3.81, 8.552], [0.67, 3.315, 5.024], [1.701, 8.09, 6.235]], "Te": [[13.394, 0.701, 5.543], [5.944, 10.364, 2.147], [9.582, 14.068, 7.757], [13.671, 5.281, 0.806], [6.973, 3.645, 13.646], [10.237, 7.471, 5.262], [5.944, 0.046, 8.157], [4.774, 10.102, 8.828], [5.446, 5.854, 3.322], [0.097, 6.219, 10.483], [13.119, 2.811, 12.549], [5.986, 13.978, 4.189], [5.523, 8.82, 12.64], [7.923, 6.701, 8.366], [1.931, 12.932, 10.574], [9.644, 0.85, 3.717], [11.298, 3.793, 8.759], [3.567, 1.898, 13.121], [10.862, 8.499, 1.466], [5.783, 13.397, 13.763], [5.202, 1.806, 10.76], [9.4, 12.694, 1.044], [11.956, 12.644, 8.065], [10.596, 5.629, 12.179], [1.927, 6.081, 4.033], [8.412, 12.199, 10.855], [0.785, 9.895, 8.583], [8.781, 3.12, 9.994], [0.213, 9.918, 4.603], [10.9, 8.934, 10.164], [11.41, 11.231, 4.332], [3.225, 10.541, 12.567], [9.473, 5.346, 2.38], [12.625, 12.794, 11.918], [13.271, 12.414, 1.848], [1.386, 8.877, 0.853], [13.734, 8.952, 12.742], [8.129, 7.18, 12.42], [10.917, 1.845, 14.034], [3.884, 3.102, 5.89], [6.564, 2.125, 2.021], [3.879, 9.357, 4.727], [12.149, 4.084, 4.034], [2.412, 12.937, 6.133], [0.442, 4.241, 7.75], [8.174, 10.605, 6.949], [1.028, 1.141, 9.245], [7.929, 8.883, 3.479], [1.129, 2.019, 1.721], [3.908, 6.135, 12.292], [2.038, 3.966, 11.977], [3.871, 6.573, 8.166], [12.564, 6.564, 6.702], [7.944, 3.612, 6.075], [3.093, 12.349, 1.928]]}}, "structure_relaxed_by_dft": {"cubic_cell_side_angstrom": 14.086, "positions_angstrom": {"Ga": [[9.611, 4.087, 13.958], [7.645, 4.21, 3.217], [6.207, 1.954, 6.016], [10.976, 11.831, 10.163], [12.224, 7.091, 13.741], [12.747, 8.28, 9.048]], "Sb": [[10.68, 2.287, 5.995], [12.691, 1.128, 10.1], [6.493, 7.745, 5.111], [12.505, 1.191, 2.588], [11.631, 10.896, 13.915], [5.02, 11.298, 6.257], [4.914, 12.658, 11.002], [7.765, 1.369, 12.076], [1.579, 13.325, 0.515], [2.984, 0.397, 4.149], [2.043, 7.959, 10.34], [10.967, 9.89, 6.743], [7.169, 11.345, 13.821], [7.072, 5.778, 11.002], [13.696, 7.337, 2.805], [8.525, 11.523, 3.719], [7.533, 9.493, 9.439], [3.063, 3.741, 8.683], [0.865, 3.004, 4.954], [1.099, 7.641, 6.391]], "Te": [[13.898, 0.198, 4.843], [5.541, 10.541, 2.164], [9.303, 0.433, 8.208], [13.599, 5.228, 0.745], [7.026, 3.84, 13.506], [10.43, 7.364, 5.264], [6.504, 0.139, 7.848], [4.7, 10.27, 8.88], [5.613, 5.889, 3.223], [13.854, 6.225, 10.311], [13.214, 2.697, 12.443], [6.035, 0.319, 3.978], [5.013, 8.25, 13.822], [7.509, 6.878, 8.418], [1.996, 12.804, 11.076], [9.869, 0.675, 3.812], [11.083, 4.14, 8.968], [3.504, 2.119, 12.75], [11.034, 8.671, 1.433], [5.751, 13.797, 13.712], [5.139, 1.707, 10.413], [9.284, 12.548, 1.166], [11.753, 12.665, 7.803], [10.401, 5.981, 12.181], [1.788, 5.972, 4.132], [8.462, 12.488, 11.052], [0.682, 9.937, 8.711], [8.665, 3.047, 9.564], [0.084, 9.707, 4.806], [10.721, 9.233, 10.381], [11.302, 11.12, 4.267], [3.678, 10.432, 12.588], [9.852, 5.129, 2.222], [12.819, 12.876, 11.67], [13.265, 12.277, 1.754], [1.308, 8.899, 1.112], [13.872, 9.076, 12.892], [8.104, 7.556, 12.979], [10.449, 1.659, 13.486], [4.241, 3.66, 6.078], [6.486, 2.276, 1.863], [3.879, 8.957, 5.051], [12.369, 3.853, 4.066], [2.891, 13.03, 6.712], [0.34, 3.439, 7.699], [8.253, 10.691, 6.974], [1.287, 0.775, 9.186], [7.868, 8.852, 2.806], [1.566, 1.84, 1.504], [4.414, 6.33, 11.89], [1.623, 3.891, 11.756], [3.46, 6.535, 8.254], [12.344, 6.463, 7.019], [8.167, 3.769, 5.84], [2.811, 12.038, 2.759]]}}, "run_times": ["a learned potential's quench at 0.5 K/ps in LAMMPS, 4 melts to a run, 4 runs (400 atoms): 4,505 to 4,630 s each on 4 vCPUs (AMD EPYC).", "a learned potential's quench of 6 small cells in LAMMPS (81 atoms): 193 s on 4 vCPUs (AMD EPYC).", "r²SCAN-D3 relaxation, 6 runs (81 to 82 atoms): 208 to 660 s each on 16 vCPUs (AMD EPYC).", "r²SCAN-D3 single point, 6 runs (81 to 82 atoms): 9 to 23 s each on 16 vCPUs (AMD EPYC, Intel Xeon).", "HSE06 single point, 6 runs (81 to 82 atoms): 34 to 90 s each on 16 vCPUs (AMD EPYC, Intel Xeon)."]}